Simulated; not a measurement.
{"formula": "BaNi(PO4)2", "space_group": "P-3", "property": "refractive index and optical absorption", "method": {"name": "r²SCAN+U by independent particles, moved to HSE06's gap, without excitons, local fields, phonons or spin–orbit coupling", "program": "dft"}, "notes": ["The onsets share the error of HSE06's gap. In our tests on eight compounds of Cr, Fe, Co or Ni without moments, HSE06's gap was always wider than the measured one, by 0.5 to 2.3 eV, about as much as it lay above plain r²SCAN's.", "Coordinates of k are in the reciprocal axes of the conventional cell.", "The remaining notes are on the crystal's structure and ground state.", "In a compound of low-spin Fe, Co or Ni without moments, the gap in r²SCAN+U can be too wide as well as too narrow."], "caution": "Some of these results are doubtful; see the notes after them.", "structure": {"cell": {"a": 4.729, "c": 7.613}, "sites": [["Ba", "1a", 0, 0, 0], ["Ni", "1b", 0, 0, 0.5], ["P", "2d", "1/3", "2/3", 0.2959], ["O", "2d", "1/3", "2/3", 0.0956], ["O", "6g", 0.0427, 0.3326, 0.3522]], "relaxed_in": "r²SCAN+U (U = 2.4 eV on Ni)", "starting_structure": "a calculated one from the Alexandria database"}, "values": {"refractive_index_at_long_wavelengths": 2.19, "electronic_permittivity": 4.79, "refractive_index_at_589_nm": 2.5, "refractive_index_at_589_nm_by_polarisation": {"across c": 2.46, "along c": 2.57}, "birefringence_at_long_wavelengths": 0.065, "birefringence_at_589_nm": 0.101, "abbe_number": 2.9, "onset_of_direct_absorption_at_1_per_μm_eV": 2.77, "onset_above_band_gap_eV": 0.03, "onset_of_direct_absorption_at_10_per_μm_eV": 2.78, "direct_absorption_at_589_nm_per_μm": 0, "efficiency_of_an_ideal_solar_cell_0.5_μm_thick_by_direct_absorption_percent": 7.5}, "ground_state": {"method": "r²SCAN+U", "program": "dft", "energy_above_hull_meV_per_atom": 119, "magnetic_order": "none", "kind_of_order_is_decided_in_this_method": false}, "notes_on_the_results": {"notes": ["The shift to HSE06's gap, of 1.08 eV, is probably set by d or f levels. It would then be false for the other transitions, and this spectrum far from the real one.", "Every transition is moved up by 1.08 eV, which makes the least direct gap 2.77 eV, as in HSE06. The band gap in HSE06 is 2.74 eV, and without phonons nothing is absorbed between the two.", "The transition across r²SCAN+U's least direct gap, at a point near k = (0.27, −0.12, 0.19), is weak: its Kane energy 2|p|²/m is 0.21 eV, as a mean over polarisations (0.05 across c and 0.53 along c). No transition at that point up to 3.0 eV higher has a mean Kane energy of 1 eV. But absorption is strong just above that gap, so the transition across the least direct gap doesn't describe the edge.", "Up to 10 eV, the mean ε₂, smoothed by 0.1 eV, has 5 peaks, of which the lowest in energy and the most prominent are 11 at 2.9 eV, 7.4 at 4.3 eV, 0.59 at 6.7 eV and 1.1 at 8.3 eV.", "Sunlight (AM1.5G) offers 3.6 mA/cm² above the band gap of 2.74 eV, of which a film 500 nm thick on a mirror, with no reflection at its front, absorbs 3.3. With only the radiative loss of a perfect absorber with that gap, a film's efficiency would be 7.5%.", "If this gap lies between the filled and the empty d levels of Ni, HSE06 may overstate it, since in pyrite it sets such levels over 1 eV farther apart than GW does (Zhang and Jiang, 2021, Front. Chem. 9, 747972). The onsets would then be too high, and the index too low.", "The remaining notes are on the crystal's structure and ground state.", "A rougher run with a net moment of 2 μB held in the primitive cell lay 105 meV per atom lower, so a state with moments probably lies lower."], "on_the_method": {"known_error": "In our test on pyrite, in which so large a shift was set by d levels, this method put the edge of absorption over 1 eV too high."}}, "run_times": {"this_property": ["HSE06 single point with band energies (12 atoms, 75 k-points, bands at 6 k-points): 17 s on 16 vCPUs (AMD EPYC).", "r²SCAN+U single point with independent-particle optics (12 atoms, 288 k-points, 87 bands, k·p interpolation between the k-points): 55 s on 4 vCPUs (AMD EPYC).", "r²SCAN+U single point with independent-particle optics (12 atoms, 288 k-points, 1 k-point for the optics, 28 empty bands): 29 s on 4 vCPUs (AMD EPYC).", "Together these used 10 vCPU-minutes."]}}